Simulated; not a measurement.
{"formula": "NaF", "space_group": "Fm-3m", "property": "relaxed structure and ground state", "method": {"name": "BEEF-vdW", "program": "VASP 6.6.1", "in_general": "The crystal is relaxed with density functional theory in VASP, a plane-wave PAW code, using BEEF-vdW, a nonlocal van der Waals functional that was trained on molecules, solids and surfaces, with spin. DFT starts from a learned potential's guess (PET-MAD or PET-OMat) where that lies near the starting structure, and from the starting structure too where the guess goes far. A few collinear magnetic orders are tried wherever a moment survives, and the relaxation keeps the starting symmetry unless such an order lowers it. All this is at 0 K, for perfectly ordered crystals, without zero-point energy, spin–orbit coupling or a Hubbard U. VASP gives the energies, forces and stresses, and our own optimiser moves the atoms and the cell, with the stress corrected for the finite cutoff."}, "structure": {"cell": {"a": 4.731}, "sites": [["Na", "4a", 0, 0, 0], ["F", "4b", 0.5, 0.5, 0.5]], "relaxed_in": "BEEF-vdW", "starting_structure": "a measured one from the Crystallography Open Database", "before_relaxation": {"space_group": "Fm-3m", "cell": {"a": 4.634}, "sites": [["Na", "4a", 0, 0, 0], ["F", "4b", 0.5, 0.5, 0.5]]}}, "values": {"volume_Å3_per_atom": 13.24, "density_g_per_cm3": 2.63, "formation_energy_eV_per_atom": -2.868, "band_gap_eV": 6.35, "least_direct_gap_eV": 6.35, "magnetic_order": "none"}, "measured": ["Measured at 303 K: a = 4.634 Å (Deshpande, Acta Crystallographica, 1961; COD 9007457). The relaxed volume is 6.4% larger."], "notes_on_the_results": {"notes": ["Relaxed NaF: space group Fm-3m, 2 atoms in the primitive cell, 13.24 Å³ per atom, 2.63 g/cm³", "Neighbours: Na has 6 F at 2.37 Å [NaF₆ octahedron]. F has 6 Na at 2.37 Å. The shortest Na–Na distance is 3.35 Å.", "Formation energy: −2.868 eV per atom, from bcc Na (space group Im-3m) and F₂ molecules.", "Magnetism: no moments survive from a start with parallel spins.", "Band gap (BEEF-vdW): 6.35 eV, direct, at Γ."]}, "run_times": {"this_calculation": ["VASP, BEEF-vdW single point, 2 runs (2 atoms): 9 s (6×6×6 k-mesh, spin-polarised, light settings) and 9 s (9×9×9 k-mesh) on 16 vCPUs.", "The learned potential PET-OMat, finite-difference Hessian to precondition DFT's relaxation (2 atoms): 9 s on 4 vCPUs (AMD EPYC).", "VASP, BEEF-vdW relaxation (2 atoms, 6×6×6 k-mesh, 3 steps): 23 s on 16 vCPUs (AMD EPYC).", "VASP, BEEF-vdW single point with band energies (2 atoms, 7×7×7 k-mesh, bands at 74 k-points): 15 s on 16 vCPUs (AMD EPYC).", "Together these used 16 vCPU-minutes."]}}